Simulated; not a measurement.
{"formula": "Dy3FeGaSe7", "space_group": "P6_3", "property": "altermagnetism and spin splitting", "method": {"name": "r²SCAN", "program": "our DFT code", "known_error": "Its classing of a given order agreed with a second analysis for all 137 antiferromagnets in our tests, and r²SCAN overstated the largest splitting by 40% in the one metal that we set against photoemission (Yang et al., arXiv:2405.12575)."}, "notes": ["These values belong to the calculated collinear order, which may well not be the real one, and another order would have others.", "The class leaves out the moments of the 4f electrons that are held in the core, and so holds only while those have no order of their own.", "The remaining notes are on the crystal's structure and ground state.", "Dy is calculated as trivalent, with its 4f electrons held in the core, so their moment and levels are left out. Its PAW file is pslibrary's, regenerated with an added f projector that was set by agreement with VASP.", "r²SCAN can choose the wrong magnetic order, or give one to a crystal that really has none."], "caution": "Some of these results are doubtful; see the notes after them.", "structure": {"cell": {"a": 10.021, "c": 6.445}, "sites": [["Dy", "6c", 0.1575, 0.3766, 0], ["Fe", "2a", 0, 0, 0.3306], ["Ga", "2b", "1/3", "2/3", 0.422], ["Se", "2b", "1/3", "2/3", 0.7917], ["Se", "6c", 0.0853, 0.5653, 0.2644], ["Se", "6c", 0.1065, 0.2415, 0.5894]], "relaxed_in": "r²SCAN", "starting_structure": "a measured one from the Crystallography Open Database"}, "values": {"is_altermagnet_without_4f_moments": true, "largest_spin_moment_within_a_sphere_without_4f_moments_μB": 3.36, "wave_type": "d", "mean_splitting_in_the_top_1_eV_of_filled_states_eV": 0.023, "mean_splitting_in_the_bottom_1_eV_of_empty_states_eV": 0.01, "largest_splitting_in_those_filled_states_eV": 0.126, "is_clearly_below_other_sorts_of_order": false, "best_other_order_less_best_altermagnet_meV_per_magnetic_atom": -0.1}, "ground_state": {"method": "r²SCAN", "program": "our DFT code", "energy_above_hull_meV_per_atom": 37, "magnetic_order_without_4f_moments": "antiferromagnetic"}, "notes_on_the_results": {"notes": ["In the calculated order, spins are opposed in all of the Fe–Fe pairs at 3.22 Å. The real crystal's pattern can be another.", "It is an altermagnet, of d-wave type. No translation or inversion takes one spin's atoms to the other's, but a twofold screw rotation does. So the two spins' bands are split, with a sign that changes across two surfaces through Γ. Of the orders that were searched, the best that isn't an altermagnet lies within 1 meV per Fe of it, which is too close to rank. That compares the best order of each sort on the structure and k-points of the search's rougher runs, and so leaves out what each gains by relaxing. An order that alternates from cell to cell is no altermagnet. For each of the 7 distinct ways to double the cell, the one that is most like this order was also run, with no atom moved from this order's own relaxed structure. The lowest of those, which alternates across the (100) planes, lies within 1 meV per Fe of it, which is too close to rank. The energy that is given for the best other order counts the lowest of the doubled cells too.", "The splittings leave out spin–orbit coupling, and are between each band and the same band of the other spin at its k-point. A mean splitting is over a mesh of 251 k-points that is skewed to keep off the planes where symmetry allows no splitting. The largest splitting found in the top 1 eV of the filled states is 0.13 eV, between −0.80 and −0.68 eV from the valence top, at a point near k = (0.23, 0.16, 0.25). Bands are paired in order of energy, which understates a splitting where they cross. Here k is in the reciprocal axes of the conventional cell.", "The remaining notes are on the crystal's structure and ground state.", "A distortion to a lower symmetry strains the crystal by up to 0.5% and shifts atoms by up to 0.04 Å, which is averaged out in the structure that is given.", "Without a U, the gap in r²SCAN of a compound with moments on an open d shell can be several times too narrow."]}, "run_times": {"this_property": ["Our DFT code, r²SCAN single point with band energies (24 atoms, 80 k-points, bands at 125 k-points, spin-polarised): 4.5 min on 16 vCPUs (AMD EPYC).", "Our DFT code, r²SCAN single point, 8 runs (spin-polarised): from 75 s to 7.7 min (both of those: 48 atoms, 32 k-points) on 16 vCPUs (AMD EPYC), summing to 30 min.", "Together these used 9.1 vCPU-hours."]}}